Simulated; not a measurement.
{"formula": "Ba2Ca2Cu3HgO8", "space_group": "P4/mmm", "property": "orbital make-up of the electronic states", "method": {"name": "r²SCAN+U (U = 3 eV on Cu), with Löwdin's projections of the states", "program": "our DFT code", "known_error": "In our tests on eleven compounds of Cr to Ni, VASP's U, which acts on other orbitals than our DFT code's, gave the d states 1 to 9 points more of the valence edge, in one made the lowest empty state another band's, and moved the d states' centre up by up to 0.4 eV and the anion's p down by up to 0.6 in the five where those were compared, while another choice of orbitals often changes a share by 10 to 60% of itself."}, "notes": ["Our DFT code projects the states on free atoms' orbitals, made orthogonal by Löwdin's method, and our own script averages over energy, so counts and shares are approximate.", "A shell's centre is the mean energy of the middle 80% of its filled states, over all its element's atoms, and its marks are the means around their 10% and 90% points. Its count includes its share of the bonds, so a formally empty shell has one too.", "What a shell has below the lowest energy that is counted, as in the 2s bands of N, O and F, is left out, so its count can be short.", "Energies are from the valence-band top, and states are counted down to −12 eV, or −17 for Ba 5p and Hg 5d. A shell may have gaps between its marks, so its centre is a mean and needn't be a level. Weight in a distant band can pull a mark far out, and the centre too.", "The U lowers the filled states of the shell that it acts on and raises the empty ones, so these figures depend on its size.", "The shares of the highest filled and the lowest empty state are means over any states that are degenerate with them. Those within 0.3 eV can differ, since a flatter band nearby can outweigh that state.", "The rest of the states lies in shells that aren't named, such as most elements' outer s, or in no orbital, as between the atoms. At the lowest empty state it is so large that the named shells are a poor description. Most metals' empty p shells aren't projected on, so their neighbours' counts and shares take in part of that weight.", "The empty d shells of Ba and Ca are projected on for the shares, and not for the counts.", "The d shells of Ba and Ca are wide enough to take in part of the neighbours' states, so their weight in the filled states can be too high.", "These states are calculated without spin–orbit coupling, which would split Ba 5p and Hg 5d.", "The remaining notes are on the crystal's structure and ground state.", "In our tests on ten oxides and oxychlorides of divalent Cu, the gap in r²SCAN with a U missed measured ones by 0.4 eV on average, and was from 1.0 too narrow to 0.4 too wide.", "r²SCAN+U can choose the wrong magnetic order, or give one to a crystal that really has none."], "caution": "The crystal's structure or ground state is in some doubt; see the notes after the results.", "structure": {"cell": {"a": 3.866, "c": 15.958}, "sites": [["Ba", "2g", 0, 0, 0.3156], ["Ca", "2g", 0, 0, 0.0989], ["Cu", "1c", 0.5, 0.5, 0], ["Cu", "2h", 0.5, 0.5, 0.1931], ["Hg", "1d", 0.5, 0.5, 0.5], ["O", "2f", 0, 0.5, 0], ["O", "2h", 0.5, 0.5, 0.3763], ["O", "4i", 0, 0.5, 0.1961]], "relaxed_in": "r²SCAN+U (U = 3 eV on Cu)", "starting_structure": "a calculated one from the Materials Project"}, "values": {"filled_shells": {"Ba 5p": {"electrons_per_atom": 5.9, "centre_eV": -11.8, "lower_mark_eV": -12.1, "upper_mark_eV": -10.8}, "Cu 3d": {"electrons_per_atom": 9.2, "centre_eV": -4.09, "lower_mark_eV": -5.6, "upper_mark_eV": -1.8}, "Hg 5d": {"electrons_per_atom": 9.6, "centre_eV": -7.93, "lower_mark_eV": -8.2, "upper_mark_eV": -6.9}, "O 2p": {"electrons_per_atom": 5.3, "centre_eV": -2.71, "lower_mark_eV": -5.5, "upper_mark_eV": -1.0}}, "shares_within_0.3_eV_of_the_valence_band_top_percent": {"O 2p": 75, "Cu 3d": 21, "the rest": 4}, "shares_within_0.3_eV_of_the_conduction_band_bottom_percent": {"Cu 3d": 31, "Ba 5d": 18, "O 2p": 15, "the rest": 35}, "shares_of_the_highest_filled_state_percent": {"O 2p": 77, "Cu 3d": 20, "the rest": 3}, "shares_of_the_lowest_empty_state_percent": {"Ba 5d": 36, "O 2p": 13, "the rest": 51}}, "ground_state": {"method": "r²SCAN+U", "program": "our DFT code", "energy_above_hull_meV_per_atom": 5, "magnetic_order": "antiferromagnetic"}, "notes_on_the_results": {"notes": ["The highest energy at which Ba 5p holds most of the states is −11.39 eV, and the next band begins 2.95 eV above that.", "The remaining notes are on the crystal's structure and ground state.", "The electrons with a U may settle in several states, and this is the lowest that a search found in this cell."]}, "run_times": {"this_property": ["Our DFT code, r²SCAN+U single point with density of states, 2 runs (32 atoms, 6×6×6 k-mesh, 11×11×11 k-mesh for the density of states, spin-polarised): 11 to 13 min each on 16 vCPUs (AMD EPYC).", "Of these, the runs added for the analysis of the shells (methods run: r²SCAN+U) used 3.0 vCPU-hours.", "Of these, the runs added for the analysis of the band edges (methods run: r²SCAN+U) used 3.6 vCPU-hours.", "A calculation may also rest on runs that weren't added for it."]}}